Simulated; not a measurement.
{"formula": "K2CdNpS4", "space_group": "P2/m", "property": "effective masses", "method": {"name": "r²SCAN+rVV10 without spin–orbit coupling or phonons, as the bare bands' conductivity masses, averaged over each edge's carriers at 300 K", "program": "The DFT code and BoltzTraP2 26.3.1", "known_error": "We have no test on magnets or on bands as narrow as its electrons', whose masses depend strongly on the functional, and whose real carriers often hop as small polarons."}, "notes": ["A carrier's mass is the harmonic mean over directions.", "The distance to the next band is the least at one k-point, among the states within 0.1 eV of the edge.", "The moments are held in their order, which a real crystal may have lost at 300 K. Another order, even of nearly the same energy, can halve or double a heavy mass.", "Values are capped at 50 mₑ. A heavier mass is only rough, and the interpolation's noise can make it far too light.", "In reality an actinide's 5f bands are much changed by spin–orbit coupling and by correlation, which are left out, so the figures for any edge that is made of them are only a rough guide.", "The remaining notes are on the crystal's structure and ground state.", "A partly filled 5f shell has several states in r²SCAN, and a calculation can end in one that is up to 0.1 eV per atom above the lowest, with another gap and another ranking of the magnetic orders.", "The ground state's moments on neptunium are the spins alone, without the orbital moments that spin–orbit coupling brings. The real moments on neptunium, and their order, may be quite different, or they may vanish.", "r²SCAN puts the filled 5f levels of neptunium too high and the empty ones too low, so the real gap may be much wider than r²SCAN's.", "r²SCAN+rVV10 can choose the wrong magnetic order, or give one to a crystal that really has none."], "caution": "Some of these results are doubtful; see the notes after them.", "values": {"electron_mass_mₑ": 7.2, "electron_masses_by_direction_mₑ": {"along b": 2.5, "at 12° from the normal to the bc plane": "over 50", "at 12° from c": "over 50"}, "electron_density_of_states_mass_mₑ": 10, "effective_density_of_conduction_states_at_300_K_per_cm3": 8.2e+20, "distance_to_the_next_conduction_band_of_its_spin_eV": 0.05, "hole_mass_mₑ": 1.7, "hole_masses_by_direction_mₑ": {"along b": 0.91, "along a": 1.5, "normal to the ab plane": 38}, "hole_density_of_states_mass_mₑ": 2.5, "effective_density_of_valence_states_at_300_K_per_cm3": 1e+20, "distance_to_the_next_valence_band_of_its_spin_eV": 0.18}, "structure": {"cell": {"a": 6.836, "b": 4.042, "c": 7.67, "beta": 108.44}, "sites": [["K", "1a", 0, 0, 0], ["K", "1e", 0.5, 0.5, 0], ["Cd", "1f", 0, 0.5, 0.5], ["Np", "1g", 0.5, 0, 0.5], ["S", "2m", 0.2389, 0, 0.6984], ["S", "2n", 0.2739, 0.5, 0.2911]], "relaxed_in": "r²SCAN+rVV10", "starting_structure": "a calculated one from the Alexandria database"}, "ground_state": {"method": "r²SCAN+rVV10", "program": "dft", "energy_above_hull_meV_per_atom": 20, "magnetic_order": "antiferromagnetic"}, "notes_on_the_results": {"notes": ["Electrons: 2.55 mₑ along b, 60 at 12° from the normal to the bc plane and 140 at 12° from c, with a harmonic mean of 7.21. Their density-of-states mass, with all bands and valleys, is 10.3 mₑ. At the edge's own wavevector, the next band of its spin lies 0.18 eV higher. Among the states within 0.1 eV of the edge, that vertical distance falls to about 0.05 eV.", "The gap of these bands, 1.26 eV, is well under HSE06's, 2.34, so their edges may be other states than the real ones, or have other shapes.", "The magnetic cell is twice as large as the crystal's primitive cell. That folds the bands, so the next band can be the same one, brought from another wavevector."]}, "run_times": {"this_property": ["r²SCAN+rVV10 single point with band energies, 6 runs (16 atoms, 120 k-points, spin-polarised): from 1.8 min (bands at 252 k-points) to 4.5 min (bands at 320 k-points) on 16 vCPUs, summing to 19 min.", "BoltzTraP2, band interpolation and Boltzmann transport (16 atoms, 16 bands, 548 irreducible k-points): 10 s on 4 vCPUs (AMD EPYC).", "Together these used 5.0 vCPU-hours."]}}